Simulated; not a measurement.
{"formula": "Sr2AmSbO6", "space_group": "P2_1/c", "property": "refractive index and optical absorption", "method": {"name": "r²SCAN by independent particles, moved to HSE06's gap, without excitons, local fields, phonons or spin–orbit coupling", "program": "dft", "known_error": "We have no test on magnets, and in our tests on 54 other crystals with direct gaps over 1.2 eV, it missed the refractive index measured below the gap by 3% on average."}, "notes": ["Spin–orbit coupling, which is left out, splits a partly filled f shell, and may change the gap and this spectrum markedly.", "The onsets share the error of HSE06's gap. We have no test on such magnets, and in our tests on four magnetic dioxides of actinides HSE06 missed the measured gap by 0.3 eV on average.", "Coordinates of k are in the reciprocal axes of the conventional cell.", "The remaining notes are on the crystal's structure and ground state.", "Nearly all the compounds of Am from which the hull is built are copies of like elements' compounds, so a missing competing phase is likelier than usual.", "A partly filled 5f shell has several states in r²SCAN, and a calculation can end in one that is up to 0.1 eV per atom above the lowest, with another gap and another ranking of the magnetic orders. In our tests against measurement, r²SCAN bound trivalent americium too weakly, by about 0.8 eV for each Am atom, and tetravalent by 0.4. So it can make americium divalent where it really isn't.", "The ground state's moments on americium are the spins alone, without the orbital moments that spin–orbit coupling brings. In trivalent americium, the usual kind, the orbital moment cancels the spin, so americium may really have no moment.", "r²SCAN puts the filled 5f levels of americium too high and the empty ones too low, so the real gap may be much wider than r²SCAN's, as it was by 1.5 to 2 eV in our tests of three dioxides.", "The ground state's two gaps alone don't show whether spin–orbit coupling has inverted the bands.", "With spin–orbit coupling a gap in r²SCAN is usually too narrow, unless the bands are inverted, so it needn't be nearer the real one than the gap without.", "r²SCAN can choose the wrong magnetic order, or give one to a crystal that really has none."], "caution": "Some of these results are doubtful; see the notes after them.", "structure": {"cell": {"a": 5.892, "b": 5.974, "c": 10.173, "beta": 124.91}, "sites": [["Sr", "4e", 0.2608, 0.0401, 0.7501], ["Am", "2a", 0, 0, 0], ["Sb", "2d", 0.5, 0, 0.5], ["O", "4e", 0.1806, 0.0339, 0.2701], ["O", "4e", 0.2728, 0.6937, 0.0427], ["O", "4e", 0.3658, 0.2292, 0.0534]], "relaxed_in": "r²SCAN", "starting_structure": "a guess, made by putting other elements into another crystal's structure, with its cell estimated from like compounds, by learned potentials and a fit to DFT's volumes"}, "values": {"refractive_index_at_long_wavelengths": 1.91, "electronic_permittivity": 3.66, "refractive_index_at_589_nm": 1.97, "refractive_index_at_589_nm_by_polarisation": {"nearly perpendicular to the ab plane": 1.95, "at 9° from a": 1.96, "along b": 1.98}, "birefringence_at_long_wavelengths": 0.019, "birefringence_at_589_nm": 0.026, "abbe_number": 17, "onset_of_direct_absorption_at_1_per_μm_eV": 3.08, "onset_above_band_gap_eV": 0.07, "onset_of_direct_absorption_at_10_per_μm_eV": 3.15, "direct_absorption_at_589_nm_per_μm": 0, "efficiency_of_an_ideal_solar_cell_0.5_μm_thick_by_direct_absorption_percent": 3.0}, "ground_state": {"method": "r²SCAN", "program": "dft", "energy_above_hull_meV_per_atom": 0, "magnetic_order": "ferromagnetic"}, "notes_on_the_results": {"notes": ["Every transition is moved up by 2.44 eV, which makes the least direct gap 3.07 eV, as in HSE06. The band gap in HSE06 is 3.00 eV, and without phonons nothing is absorbed between the two.", "The transition across r²SCAN's least direct gap, at the zone-boundary point k = (0.5, 0, 0), is forbidden or nearly so: its Kane energy 2|p|²/m is under 0.01 eV. No transition at that point up to 3.0 eV higher has a mean Kane energy of 1 eV. But absorption is strong just above that gap, so the transition across the least direct gap doesn't describe the edge.", "The polarisations' onsets lie close together: their spread, from where one reaches 1 per μm to where all do, is 0.02 eV.", "Up to 10 eV, the mean ε₂, smoothed by 0.1 eV, has peaks of 2.0 at 3.2 eV, 0.45 at 3.8 eV, 0.85 at 5.4 eV and 1.6 at 7.1 eV.", "Sunlight (AM1.5G) offers 1.8 mA/cm² above the band gap of 3.00 eV, of which a film 500 nm thick on a mirror, with no reflection at its front, absorbs 1.2 by direct transitions. With only the radiative loss of a perfect absorber with that gap, a film's efficiency would be 3.0%. That is as uncertain as the absorption near the edge.", "The shift exceeds the gap that it corrects, so the strength of the absorption near the edge is uncertain. Where that absorption is strong, the index is uncertain too, even at long wavelengths. In a magnet one shift for all transitions is crude, and those within an ion's own shell, which colour many such crystals, are missing. With Am, spin–orbit coupling could lower the edge by anything from almost nothing to about 1.2 eV, and no value from this spectrum is corrected for that. If p, d or f levels of Am and Sb form a band edge, spin–orbit coupling mixes them, which can brighten a weak or forbidden transition, though not one that parity forbids. r²SCAN misplaces the f levels of Am, so the transitions from or to them are unreliable."]}, "run_times": {"this_property": ["HSE06 single point with band energies, 2 runs (20 atoms, 24 k-points, bands at 7 k-points, spin-polarised): 5.0 to 8.3 min each on 16 vCPUs (AMD EPYC).", "PBEsol+U single point, 2 runs (20 atoms, 8 k-points, spin-polarised): 17 to 36 s each on 4 vCPUs (Intel Xeon).", "PBEsol+U search for the lowest filling of the orbitals (20 atoms, 8 k-points, spin-polarised, light settings): 67 s on 4 vCPUs (Intel Xeon).", "r²SCAN single point with independent-particle optics, 2 runs (20 atoms, 160 k-points, spin-polarised): 3.0 min (1 k-point for the optics, 71 empty bands) and 9.3 min (107 empty bands, k·p interpolation between the k-points) on 16 vCPUs.", "Together these used 7.0 vCPU-hours."]}}